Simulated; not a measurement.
{"formula": "ScVO4", "space_group": "Cmcm", "property": "refractive index and optical absorption", "method": {"name": "r²SCAN by independent particles, moved to HSE06's gap, without excitons, local fields, phonons or spin–orbit coupling", "program": "dft", "known_error": "In our tests on 54 crystals with direct gaps over 1.2 eV, it missed the refractive index measured below the gap by 3% on average, while Abbe numbers were about a quarter too high, and absorption near the edge was often only half the measured."}, "notes": ["The onsets share the error of HSE06's gap. In our tests on 35 oxides of early transition metals to which it gave over 4 eV, HSE06's gap was always wider than the measured one, mostly an edge of absorption, by 1.0 eV on average.", "The remaining notes are on the crystal's structure and ground state.", "In our tests on thirteen oxides of pentavalent V, the gap in r²SCAN was from 13% narrower than the measured one to 30% wider, and more often wider."], "values": {"refractive_index_at_long_wavelengths": 2.05, "electronic_permittivity": 4.19, "refractive_index_at_589_nm": 2.1, "refractive_index_at_589_nm_by_polarisation": {"along a": 2.06, "along b": 2.12, "along c": 2.14}, "birefringence_at_long_wavelengths": 0.084, "birefringence_at_589_nm": 0.083, "abbe_number": 25, "onset_of_direct_absorption_at_1_per_μm_eV": 4.67, "onset_above_band_gap_eV": 0.04, "onset_of_direct_absorption_at_10_per_μm_eV": 5.24, "direct_absorption_at_589_nm_per_μm": 0, "efficiency_of_an_ideal_solar_cell_0.5_μm_thick_by_direct_absorption_percent": 0.0}, "structure": {"cell": {"a": 5.682, "b": 8.43, "c": 6.518}, "sites": [["Sc", "4a", 0, 0, 0], ["V", "4c", 0, 0.3599, 0.25], ["O", "8f", 0, 0.2449, 0.0433], ["O", "8g", 0.24, 0.9752, 0.25]], "relaxed_in": "r²SCAN", "starting_structure": "a calculated one from the Open Quantum Materials Database"}, "ground_state": {"method": "r²SCAN", "program": "dft", "energy_above_hull_meV_per_atom": 13, "magnetic_order": "none"}, "notes_on_the_results": {"notes": ["Every transition is moved up by 1.18 eV, which makes the least direct gap 4.64 eV, as in HSE06. That is also its band gap, to within 0.02 eV.", "The transition across r²SCAN's least direct gap, at Γ, is weak: its Kane energy 2|p|²/m is 0.75 eV, as a mean over polarisations (2.3 along a, 0.00 along b and 0.00 along c). That is summed over the 2 transitions within about 0.03 eV of the lowest. The first transition at that point whose mean Kane energy is 1 eV or more lies 1.38 eV higher.", "Some polarisation reaches 1 per μm at 4.64 eV, and at 5.16 eV all of them do, a spread of 0.52 eV. By axis, it is first reached at 4.64 eV along a, 5.16 eV along b and 5.07 eV along c.", "Up to 12 eV, the mean ε₂, smoothed, has peaks of 7.8 at 5.9 eV, 5.9 at 8.4 eV and 4.8 at 9.9 eV.", "The remaining notes are on the crystal's structure and ground state.", "The crystal lies 13 meV per atom above another structure of this formula, a measured one (COD 4501809) in space group I4_1/amd."]}, "run_times": {"this_property": ["HSE06 single point with band energies (12 atoms, 45 k-points, bands at 6 k-points): 22 s on 16 vCPUs (AMD EPYC).", "r²SCAN single point with independent-particle optics, 2 runs (12 atoms, 128 k-points): 12 s (1 k-point for the optics, 39 empty bands) and 2.4 min (55 empty bands) on 4 vCPUs (AMD EPYC).", "Together these used 16 vCPU-minutes."]}}